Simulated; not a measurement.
{"reaction": "GaH2I → GaH2 + I", "what": "Loss of I from dihydridoiodogallium as a radical, in the gas", "about": "Each species is calculated as one uncharged molecule in vacuum, in its lowest form found, whatever its form in a real solid, liquid or vapour. Molecules are chosen to fill series, and some have never been made.", "series": ["Loss of I from MH2I as a radical, in the gas", "Loss of X from GaH2X as a radical, in the gas", "Loss of I from GaIZ2 as a radical, in the gas", "Loss of I from GaIₙH₃₋ₙ as a radical, in the gas"], "method": {"program": "The DFT code, in Gaussian basis sets, with all electrons and scalar relativity (X2C).", "structures": "Shapes, conformers and spins were searched with the learned potential OrbMol-v2. The lowest few of each spin were then relaxed in PBE0-D3(BJ), which also gave the harmonic vibrations. That used x2c-TZVPPall on C and H, and the energies' basis on other atoms.", "energies": "Single points on those structures, each with a search for lower electronic states, in x2c-TZVPPall (quadruple zeta from K on) with added diffuse functions, and with no counterpoise correction. Open shells are unrestricted, and so is a singlet where that lowers it. Each species has the spin that is lowest in ωB97M-V, which is the main method. ωB97M(2) is a double hybrid.", "CCSD(T)": "On restricted Hartree–Fock orbitals, in x2c-TZVPPall, plus MP2's change on going to x2c-QZVPPall with added diffuse functions. Hf to Hg instead have cc-pwCVTZ-PP and cc-pwCVQZ-PP, with core potentials. The valence is correlated, with any shells just under it, and the rest is frozen. It isn't extrapolated to a complete basis.", "thermal_terms": "An ideal gas at 1 bar, of rigid rotors with PBE0-D3(BJ)'s unscaled harmonic vibrations. The entropy of modes under about 100 cm⁻¹ is damped by Grimme's formula. Only one conformer counts, so entropies and free energies of floppy molecules are rough. All the methods share these terms, and the spin–orbit shift.", "charges_and_bond_orders": "Intrinsic charges and spin populations come from the DFT code's own form of intrinsic atomic orbitals, and bond orders are Wiberg–Mayer indices in similar orbitals.", "spin_orbit_coupling": "Its shift is that of self-consistent two-component PBE0, in a triple-zeta basis with spin–orbit core potentials on heavy atoms. A light degenerate radical has its first-order lowering instead, and a free F, Cl or Br atom has its hydride's shift plus that lowering (an atom's from the DFT code's built-in PBE atom)."}, "check_against_measurements": "This reaction counts as unchecked, as the check had too few cases like it. On 36 measured main-group bond enthalpies (nearly all to H, halogens or alkyls, and none of them to Ga or In), ωB97M-V is off by a mean of 10 kJ/mol (3.1%), and passes the marks that were set beforehand.", "check_of_the_search": "Of 139 random reactions that were searched again, with 2.5 times the effort and other random starts, 0 of 263 species and 2 of 32 saddles came out over 4 kJ/mol lower. The largest fall in a barrier was 41 kJ/mol (13%). The reaction enthalpies moved by a mean of 0.1 kJ/mol (0.04%). That leaves out 1 whose repeat hadn't ended.", "products_less_reactants": {"enthalpy_at_298_K_kJ_per_mol": {"ωB97M-V": 306.4, "PBE0-D3(BJ)": 316.5, "r²SCAN-D4": 314.1, "ωB97M(2)": 321.2, "CCSD(T)": 321.1}, "agreement": "The 5 values agree on its sign. They span 15 kJ/mol, or 5% of ωB97M-V's.", "its_parts_kJ_per_mol": {"ωB97M-V electronic energy": 344.2, "spin–orbit shift": -31.6, "PBE0-D3(BJ) zero-point energy": -10.0, "heating to 298 K": 3.8}, "PBE0-D3(BJ)_entropy_at_298_K_J_per_mol_K": 122, "ωB97M-V_Gibbs_energy_at_1_bar_kJ_per_mol": {"298 K": 270, "500 K": 245, "700 K": 221}, "D3(BJ)_dispersion's_part_of_PBE0's_value_kJ_per_mol": 4.1}, "the_broken_bond_in_PBE0-D3(BJ)": {"ligand": "I", "distances_Å": {"Ga–I": 2.487}, "bond_order": 1.17, "relaxed_force_constant_N_per_m": 162, "ligand's_intrinsic_charge_e": -0.17, "ligand's_Bader_charge_e": -0.46, "electronic_energy_to_part_the_unrelaxed_fragments_kJ_per_mol": 357, "their_relaxation_afterwards_kJ_per_mol": {"the rest": -3, "the ligand": 0}}, "ceilings_on_the_rate": {"method": "A rough ceiling, as no path was searched: the equilibrium constant, times the rate at which the two products would rejoin if every collision of hard spheres 5 Å across did so, and at most kT/h. A barrier to rejoining, a change of spin or the need to line up makes the real rate lower, perhaps by powers of ten. It's the forward rate alone, in the high-pressure limit, so a small molecule at a reactor's pressure can be far slower, and a surface far faster. The rates aren't checked against measurements, and an error of 10 kJ/mol changes one 8-fold at 300 °C. The methods share their entropies, whose error can be tenfold too, and isn't in the spread.", "200 °C": {"log10_of_the_rate_per_s": {"ωB97M-V": -17.7, "PBE0-D3(BJ)": -18.8, "r²SCAN-D4": -18.6, "ωB97M(2)": -19.3, "CCSD(T)": -19.3}, "spread_across_methods_in_powers_of_ten": 1.6, "in_ωB97M-V": {"set_by": "the products' parting", "ΔH_kJ_per_mol": 307, "log10_of_the_prefactor_of_exp(−ΔH/RT)_per_s": 16.1}}, "300 °C": {"log10_of_the_rate_per_s": {"ωB97M-V": -11.8, "PBE0-D3(BJ)": -12.8, "r²SCAN-D4": -12.5, "ωB97M(2)": -13.2, "CCSD(T)": -13.2}, "spread_across_methods_in_powers_of_ten": 1.3, "in_ωB97M-V": {"set_by": "the products' parting", "ΔH_kJ_per_mol": 307, "log10_of_the_prefactor_of_exp(−ΔH/RT)_per_s": 16.1}}, "400 °C": {"log10_of_the_rate_per_s": {"ωB97M-V": -7.7, "PBE0-D3(BJ)": -8.5, "r²SCAN-D4": -8.3, "ωB97M(2)": -8.9, "CCSD(T)": -8.9}, "spread_across_methods_in_powers_of_ten": 1.1, "in_ωB97M-V": {"set_by": "the products' parting", "ΔH_kJ_per_mol": 307, "log10_of_the_prefactor_of_exp(−ΔH/RT)_per_s": 16.1}}}, "species": [{"species": "GaH2I", "name": "dihydridoiodogallium", "formula": "H2GaI", "spin": "singlet", "starts_relaxed": {"by the learned potential": 16, "by DFT, until clearly higher": 3}, "in_PBE0-D3(BJ)": {"bonds_to_the_centre": [{"ligand": "H", "count": 2, "distances_Å": {"Ga–H": 1.543}, "bond_order": 0.92, "relaxed_force_constant_N_per_m": 238, "ligand's_intrinsic_charge_e": -0.14}, {"ligand": "I", "count": 1, "distances_Å": {"Ga–I": 2.487}, "bond_order": 1.17, "relaxed_force_constant_N_per_m": 162, "ligand's_intrinsic_charge_e": -0.17}], "angles_degrees": {"H–Ga–H": [129], "H–Ga–I": [116]}, "centre's_charge_e": {"intrinsic": 0.45, "Bader": 1.16}, "dipole_moment_D": 1.65, "highest_filled_level_eV": -7.46, "orbital_gap_eV": 5.47, "zero_point_energy_kJ_per_mol": 36.4, "entropy_at_298_K_J_per_mol_K": 284, "strongest_harmonic_infrared_bands_[cm⁻¹,km/mol]": [[247, 26], [599, 58], [727, 232], [2020, 88], [2033, 165]], "atoms_Å": "Ga 0.000 0.000 0.000; H -0.297 -0.222 -1.498; H 1.023 0.953 0.653; I -1.354 -1.364 1.578"}}, {"species": "GaH2", "name": "gallium dihydride", "formula": "H2Ga", "spin": "doublet", "⟨S²⟩_in_ωB97M-V": 0.752, "starts_relaxed": {"by the learned potential": 8, "by DFT, until clearly higher": 3}, "in_PBE0-D3(BJ)": {"bonds_to_the_centre": [{"ligand": "H", "count": 2, "distances_Å": {"Ga–H": 1.58}, "bond_order": 0.95, "relaxed_force_constant_N_per_m": 196, "ligand's_intrinsic_charge_e": -0.14}], "angles_degrees": {"H–Ga–H": [121]}, "centre's_charge_e": {"intrinsic": 0.29, "Bader": 0.75}, "centre's_intrinsic_spin_population": 0.84, "dipole_moment_D": 0.19, "highest_filled_level_eV": -5.59, "orbital_gap_eV": 3.2, "zero_point_energy_kJ_per_mol": 26.4, "entropy_at_298_K_J_per_mol_K": 225, "strongest_harmonic_infrared_bands_[cm⁻¹,km/mol]": [[737, 116], [1803, 93], [1872, 370]], "atoms_Å": "Ga 0.000 0.000 0.000; H -1.482 -0.367 0.408; H 0.833 -0.936 -0.963"}}, {"species": "I", "name": "iodine atom", "formula": "I", "smiles": "[I]", "spin": "doublet", "⟨S²⟩_in_ωB97M-V": 0.753}], "run_times": ["search over shapes, conformers and spins, with the learned potential OrbMol-v2, 2 runs (3 to 4 atoms): 16 to 20 s each on 4 vCPUs (AMD EPYC, Intel Xeon).", "PBE0-D3(BJ) relaxations and vibrations, in the DFT code, 3 runs (1 to 4 atoms): 6 to 125 s each on 4 vCPUs (AMD EPYC).", "single points in four functionals, with PBE0's charges and bond orders, in the DFT code, 3 runs (1 to 4 atoms): 7 to 46 s each on 4 vCPUs (AMD EPYC).", "PBE0 single points without and with spin–orbit coupling, in the DFT code, 3 runs (1 to 4 atoms): 4 to 14 s each on 4 vCPUs (AMD EPYC).", "CCSD(T) in a triple-zeta basis, and MP2 in a quadruple-zeta one, in the DFT code (4 atoms): 16 s on 8 vCPUs (AMD EPYC).", "CCSD(T) in a triple-zeta basis, and MP2 in a quadruple-zeta one, in the DFT code, 2 runs (1 to 3 atoms): 5 to 11 s each on 4 vCPUs (AMD EPYC).", "PBE0-D3(BJ) single points of the two unrelaxed fragments, in the DFT code (3 atoms): 6 s on 4 vCPUs (AMD EPYC)."]}